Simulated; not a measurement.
{"formula": "Ca3UP4", "space_group": "P2/c", "property": "relaxed structure and formation energy", "method": {"name": "r²SCAN", "program": "dft", "known_error": "On compounds of Pa to Cm in our tests, with or without rVV10, it missed over 50 measured formation enthalpies by 0.07 to 0.08 eV per atom and 147 volumes by 2.2% on average. Its competing phases and elements may have used any of our builds. Put on one zero, their energies agreed within 0.13 meV per atom in nine of ten, but about one magnetic run in fifty ended in another state."}, "notes": ["A learned potential took the relaxation's first steps, and DFT finished it. No distortion of lower symmetry was looked for, except any that an order of spins or orbitals brings, so the crystal may be unstable against one.", "The values with spin–orbit coupling rest on a further run, with no atom moved. All the others leave it out. With Pa to Cm we haven't tested the coupling's effect on the formation energy against measurement, and it can differ much between functionals and between programs.", "The hull is built from a list of measured and predicted phases of these elements, in the same method. Most of those were relaxed by a learned potential and then loosely by DFT, which in a few left the potential's cell as it was.", "In our tests the cohesive energies of Th to Cm missed by up to 1 eV per atom.", "A label such as Ca1 counts that element's sites, in the structure's order.", "The formation energy is relative to fcc Ca, α-U and black P (measured enthalpies usually start from red P or else from white P, which lies higher).", "Our list of phases has no other structure of this formula, so none was compared.", "Uranium has no stable isotope, so this crystal is radioactive.", "With spin–orbit coupling a gap in r²SCAN is usually too narrow, so it needn't be nearer the real one than the gap without."], "structure": {"cell": {"a": 7.043, "b": 8.164, "c": 7.063, "beta": 109.92}, "sites": [["Ca", "2e", 0, 0.1189, 0.25], ["Ca", "2e", 0, 0.6266, 0.25], ["Ca", "2f", 0.5, 0.8773, 0.25], ["U", "2f", 0.5, 0.3685, 0.25], ["P", "4g", 0.2619, 0.144, 0.0206], ["P", "4g", 0.2832, 0.3928, 0.4982]], "relaxed_in": "r²SCAN", "before_relaxation": {"source": "a calculated one from the Alexandria database", "space_group": "P2/c", "cell": {"a": 7.042, "b": 8.174, "c": 7.072, "beta": 109.91}, "sites": [["Ca", "2e", 0, 0.1187, 0.25], ["Ca", "2e", 0, 0.6268, 0.25], ["Ca", "2f", 0.5, 0.8769, 0.25], ["U", "2f", 0.5, 0.3688, 0.25], ["P", "4g", 0.2622, 0.1437, 0.0206], ["P", "4g", 0.2832, 0.3931, 0.4984]]}}, "values": {"formation_energy_eV_per_atom": -1.29, "energy_above_hull_meV_per_atom": 57, "cohesive_energy_eV_per_atom": 4.45, "band_gap_eV": 0.93, "gap_is_direct": false, "least_direct_gap_eV": 0.96, "density_g_per_cm3": 4.19, "volume_Å3_per_atom": 23.86, "magnetic_order": "none", "formation_energy_with_spin_orbit_eV_per_atom": -1.312, "band_gap_with_spin_orbit_eV": 0.78, "least_direct_gap_with_spin_orbit_eV": 0.81, "dimensions_of_bonding": 3, "is_polar": false, "nearest_neighbours_Å": {"U–P": 2.63, "Ca–P": 2.85}, "neighbours": {"Ca1": "6 P (2 at 2.85, 2 at 3.04 and 2 at 3.11 Å) [CaP₆ octahedron, angles 82 to 94°]", "Ca2": "6 P (2 at 2.86, 2 at 2.88 and 2 at 3.10 Å) [CaP₆ octahedron, angles 82 to 98°]", "Ca3": "6 P (2 at 2.89, 2 at 2.92 and 2 at 2.95 Å) [CaP₆ octahedron, angles 82 to 98°]", "U": "6 P (2 at 2.63, 2 at 2.70 and 2 at 2.73 Å) [UP₆ octahedron, angles 81 to 94°]", "P1": "1 U at 2.63 Å and 5 Ca at 2.85 to 3.04 Å", "P2": "2 U at 2.70 and 2.73 Å and 4 Ca at 2.88 to 3.11 Å"}, "lowest_mixture_of_other_formulas": [{"formula": "Ca2UP3", "space_group": "C2/m", "share_of_atoms": 0.75, "formation_energy_eV_per_atom": -1.368, "structure_is_from": "Alexandria"}, {"formula": "CaP", "space_group": "P-62m", "share_of_atoms": 0.25, "formation_energy_eV_per_atom": -1.283, "structure_is_from": "the Materials Project"}], "energy_above_that_mixture_meV_per_atom": 57}, "notes_on_the_results": {"notes": ["Through its 6 P, Ca1 shares edges with 10 Ca and 2 U, and corners with 2 Ca (Ca–P–Ca 171°) and 4 U. Through its 6 P, Ca2 shares edges with 8 Ca and 4 U, and corners with 4 Ca (Ca–P–Ca 169 to 172°) and 2 U. Through its 6 P, Ca3 shares edges with 8 Ca and 4 U, and corners with 6 Ca (Ca–P–Ca 169 to 172°). Through its 6 P, U shares edges with 10 Ca and 2 U, and corners with 6 Ca.", "The relaxed crystal is itself among the listed phases, one from Alexandria.", "No moments survive from a start with parallel spins.", "The band gap is indirect, from a point near k = (0.36, 0.5, −0.39) to the zone-boundary point k = (0.5, 0.5, 0). The least direct gap lies at a point near k = (0.33, 0.5, −0.07). Here k is in the reciprocal axes of the conventional cell.", "At its size, the gap in r²SCAN is typically 20 to 40% too narrow, by our tests, and can be under half the real one."]}, "run_times": {"relaxation_and_ground_state": ["The learned potential PET-OMat, first guess at the structure, which DFT may not use (16 atoms): 12 s on 4 vCPUs (AMD EPYC).", "r²SCAN single point, 2 runs (16 atoms, 36 k-points): 10 s and 22 s (spin-polarised) on 4 vCPUs (Intel Xeon).", "r²SCAN single point, 2 runs (16 atoms): 17 s (128 k-points) and 24 s (120 k-points) on 16 vCPUs (Intel Xeon).", "r²SCAN relaxation, 2 runs (16 atoms): 37 s (48 k-points, 2 steps) and 54 s (36 k-points, 6 steps) on 16 vCPUs (Intel Xeon).", "r²SCAN single point with band energies, 3 runs (16 atoms, 60 k-points): from 11 s (bands at 40 k-points) to 21 s (bands at 122 k-points) on 16 vCPUs (Intel Xeon), summing to 49 s.", "r²SCAN+SOC single point with band energies, 2 runs (16 atoms, 36 k-points): 21 s (bands at 16 k-points) and 26 s (with a search for the band edges over many further k-points) on 16 vCPUs (Intel Xeon).", "Together these used 64 vCPU-minutes."]}}